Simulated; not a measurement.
{"formula": "TbInO3", "space_group": "P6_3cm", "property": "Pockels effect", "method": {"name": "r²SCAN perturbation theory for χ⁽²⁾, the Raman tensors, the Born charges and the vibrations at Γ, in a clamped cell at 0 K and at low optical frequency", "program": "Our DFT code, with our own scripts for combining those by Veithen, Gonze and Ghosez's formula", "known_error": "In our tests on ten bulk crystals with gaps over 1.5 eV in r²SCAN, a main entry was typically 16% from the measured one and 0.6 to 1.3 times it, but three or four times off against films of AlN and GaN, and other entries were rougher."}, "notes": ["r is in Voigt's notation, with x along a and z along c. Symmetry gives the entries that aren't listed, and all change sign in the inverted crystal.", "Each largest value is over all polarisations of the light and directions of the field. The field's sense, which isn't given, is the one that makes r positive, and its parts' signs follow that.", "A field E changes the refractive index n by −n³rE/2.", "The tests that give the known error had no compound of Tb.", "The remaining notes are on the crystal's structure and ground state.", "Tb is calculated as trivalent, with its 4f electrons held in the core, so their moment and levels are left out. Its PAW file is pslibrary's, regenerated with an added f projector that was set by agreement with VASP.", "Tb's filled 4f level can really lie above the anions' bands, and narrow the gap greatly.", "The gap in r²SCAN is usually too narrow, unless a real 4f level lies inside it."], "caution": "The crystal's structure or ground state is in some doubt; see the notes after the results.", "structure": {"cell": {"a": 6.312, "c": 12.279}, "sites": [["Tb", "2a", 0, 0, 0], ["Tb", "4b", "1/3", "2/3", 0.0374], ["In", "6c", 0.3335, 0, 0.2712], ["O", "2a", 0, 0, 0.3027], ["O", "4b", "1/3", "2/3", 0.2429], ["O", "6c", 0.3053, 0, 0.1004], ["O", "6c", 0.3626, 0, 0.4402]], "relaxed_in": "r²SCAN", "starting_structure": "a measured one from the Crystallography Open Database"}, "values": {"largest_r_pm_per_V": 1.2, "largest_n3r_pm_per_V": 10.2, "largest_n3r_over_the_permittivity_along_the_field_pm_per_V": 0.84, "of_the_largest_r": {"light_polarised": "along c", "field": "along c", "electrons_part_pm_per_V": 0.13, "ions_part_pm_per_V": 1.07, "clamped_permittivity_along_the_field": 12.1, "vibrations_that_give_most": [{"frequency_cm-1": 198, "part_pm_per_V": 0.7, "kinetic_energy": "41% on In, 35% on Tb and 24% on O"}, {"frequency_cm-1": 329, "part_pm_per_V": 0.43, "kinetic_energy": "69% on O and 29% on In"}, {"frequency_cm-1": 207, "part_pm_per_V": 0.36, "kinetic_energy": "77% on In and 17% on O"}]}, "r_pm_per_V": {"r33": -1.2, "r51": 0.73, "r13": 0.2}, "electrons_parts_pm_per_V": {"r33": -0.13, "r51": 0.19, "r13": 0.19}, "ions_parts_pm_per_V": {"r33": -1.07, "r51": 0.55, "r13": 0.0}, "refractive_indices_for_light_polarised": {"across c": 2.016, "along c": 2.044}}, "ground_state": {"method": "r²SCAN", "program": "our DFT code", "energy_above_hull_meV_per_atom": 0, "magnetic_order_without_4f_moments": "none"}, "notes_on_the_results": {"notes": ["The electrons' response keeps r²SCAN's own gap, which is about 2.6 eV on its k-mesh, though a mesh can miss the band edges. The cell is clamped, as above its acoustic resonances, so the part that a piezoelectric strain adds is left out.", "The product n³r is largest for about the same light and field as r.", "The ratio of n³r to the clamped permittivity along the field is largest for about the same light and field as r.", "The remaining notes are on the crystal's structure and ground state.", "Learned potentials relaxed some other structures of this formula and put them higher, and DFT didn't calculate them, so one may still be lower."]}, "run_times": {"this_property": ["Our DFT code, r²SCAN DFPT Raman tensors and χ⁽²⁾ with their ground state (30 atoms, 32 k-points, 144-point k-mesh for the field's response in a reduced basis): 56 min on 16 vCPUs (Intel Xeon).", "Our DFT code, r²SCAN DFPT Γ-point phonons, permittivity and Born charges with their ground state (30 atoms, 75 k-points, 144-point k-mesh for the field's response in a reduced basis): 37 min on 16 vCPUs (AMD EPYC).", "Together these used 25 vCPU-hours."]}}